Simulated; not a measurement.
{"title": "SiH₂Cl₂(g) → SiH₂Cl* + Cl*, at two top atoms that face each other across a trough (bare Al and bare N) on AlN(10-10)", "sort": "dissociative adsorption", "process": "epitaxy on AlN from the vapour, or its doping, pretreatment or contamination", "equation": "SiH₂Cl₂(g) → SiH₂Cl* + Cl*", "surface": "AlN(10-10): the unreconstructed m-plane. It is clean. The site is two top atoms that face each other across a trough (Al and N), which are bare. In the equation, * marks a group on the surface.", "molecules": ["dichlorosilane"], "series": [{"series": "dissociative adsorption, as the reaction changes (crystal: AlN; face: (10-10); cover of the other sites: none; at two top atoms that face each other across a trough (bare Al and bare N))", "what_changes": "the reaction", "here": "SiH₂Cl₂(g) → SiH₂Cl* + Cl*"}, {"series": "dissociative adsorption, as the crystal changes (reaction: SiH₂Cl₂(g) → SiH₂Cl* + Cl*; face: (10-10); cover of the other sites: none; site: two top atoms that face each other across a trough)", "what_changes": "the crystal", "here": "AlN, at two top atoms that face each other across a trough (bare Al and bare N)"}, {"series": "dissociative adsorption, as the site changes (reaction: SiH₂Cl₂(g) → SiH₂Cl* + Cl*; crystal: AlN; face: (10-10); cover of the other sites: none)", "what_changes": "the site", "here": "at two top atoms that face each other across a trough (bare Al and bare N)"}], "method": {"slab": "The slab has 6 atomic layers, and was built at the bulk's r²SCAN+rVV10 lattice constants. Its lowest two layers are held, as is the underside's ending of H. The top's reconstruction and cover were chosen, and weren't tested against others. For this record DFT relaxed all but the 48 held atoms of the slab's 112 (Al₄₈N₄₈H₁₆), in a periodic cell of 12.42 by 9.95 Å at 90° (1.23 nm²) that is 25 Å high. Any DFT that went into making the slab beforehand, as for its lattice constants, was done in our DFT code, another plane-wave PAW code.", "dft": "Plane-wave PAW DFT in VASP 6.6.1, with a cutoff of 500 eV, a 2×2 mesh of k-points shifted from Γ by 0.5 and 0.5 of a step, Gaussian smearing of 0.02 eV and a dipole correction. Each gas is one molecule in a box, at the same cutoff. The PAW datasets are VASP's Al, Cl_h, H_GW, N_GW_new and Si, whose projectors are applied in real space on slabs. Structures were converged on r²SCAN+rVV10's own forces, to 0.03 eV/Å unless a doubt says otherwise, by our optimiser, in which a learned potential only chooses the next point. Each energy is then a single point from a fresh start, with its total moment held at a whole number. Where a closed shell on a slab had orbitals that polarise easily, or a narrow gap, a start with opposed moments was tried too, and a triplet if that won, if the gap was narrow or, in r²SCAN+rVV10, if one atom had filled and empty levels close together. A molecule with a small gap was tried at other total moments. Other methods began from r²SCAN+rVV10's moments, and on a slab kept an open shell's total. The lowest state is given, and that search can miss a lower one. The values in HSE06-D3(BJ), rev-vdW-DF2 and RPBE are such single points on r²SCAN+rVV10's structures, and not those methods' own minima or saddles. RPBE has no dispersion term, so can put a state that dispersion binds, as it does a large adsorbed molecule, far too high. Short launches in RPBE start each run, seed its spins, and print the charges of r²SCAN+rVV10's orbitals, which they then hold still. Their energies and forces, of which VASP can warn, aren't used.", "search": "Paths were searched with the potential PET-MAD (PET-MAD-S 1.6, learned from r²SCAN without spin), with D3(BJ) added. From 2 choices of reacting atoms it relaxed 113 poses with the bonds half made, tried to climb from 10 of them to saddles, and drove the bonds from 26 other starts, and found 29 paths, repeats included. The choices were of these sorts: SiH₂Cl goes to the Al atom and Cl to the N atom; SiH₂Cl goes to the N atom and Cl to the Al atom. 2 of the lowest paths were then tried in DFT. The record gives one that runs downhill from the gas if there is one, and otherwise the lowest, preferring those without side reactions. Each saddle has a negative curvature in DFT, and was followed down on both sides. A lower path, or another reaction altogether, may exist. Any barrier between the gas and the path's start wasn't searched for in DFT.", "zero_point_terms": "They are harmonic, from the vibrations of 13 atoms at and around the reacting bonds, with all the others held. Each is for r²SCAN+rVV10's own states, and needn't suit a method whose value is between others. DFT's are from central differences of 0.03 Å, which soften the turning of an X–H, so that a free H₂'s or HF's reads up to about 200i cm⁻¹. "}, "known_errors": ["This sort of step missed our check against measurements. Against 3 measured activation energies of hydrides' and HCl's sticking on Si(001) and Ge(001), with zero-point terms added and the lowest of our mechanisms for each, r²SCAN+rVV10 was off by 0.33 eV on average (98% of their mean size), and too low in each. On the same structures the error was 0.26 eV (77%) in HSE06-D3(BJ), 0.21 eV (62%) in rev-vdW-DF2, 0.19 eV (57%) in RPBE. An apparent activation energy of sticking is only a rough measure of the saddle's energy from the gas. These checks, and any counts of repeated searches, are from calculations in our DFT code, another code. On our DFT code's structures for 81 cases, VASP's barriers and energies differed from that code's by a mean 0.016 eV in r²SCAN+rVV10 (1.4% of their mean size), by 0.009 eV or less in HSE06-D3(BJ) and RPBE (under 1%), and by 0.031 eV in rev-vdW-DF2 (3%). In the 38 quickest of 64 cases that were repeated whole, r²SCAN+rVV10's values differed by a median 0.013 eV (1%). But three of those searches ended with another path or site, and had values up to fourfold, or 1.5 eV, apart.", "In 94 random steps of this kind, a second search with two to four times the tries found a path more than 0.1 eV lower, or one with no barrier, in 6, where barriers averaged 1.0 eV. Six slower ones hadn't ended, and neither search can find a mechanism that wasn't among its routes.", "In our DFT code, a finer k-mesh moved barriers and reaction energies by under 0.01 eV on average (under 1%), and by 0.17 eV at most.", "Energies are electronic ones, extrapolated to no smearing, with no zero-point, thermal or entropy terms and no spin–orbit coupling. They hold for this slab and coverage, and the slab's size wasn't varied for this case."], "doubts": ["Some of these results are doubtful; see the notes after them."], "reacting_bonds": {"site_and_mechanism": "SiH₂Cl goes to the Al atom and Cl to the N atom", "bonds_to_form": ["Si113–Al2", "Cl114–N14"], "bonds_to_break": ["Si113–Cl114"]}, "outcome": "Two saddles were found on the path.", "values": [{"quantity": "barrier", "definition": "The energy of saddle 2 less that of the path's start. It's the path's largest rise from a minimum to a later saddle.", "eV": null}, {"quantity": "saddle's energy from the gas", "definition": "The energy of saddle 2 less that of the reactants apart. It's negative where the saddle lies below the gas's level.", "eV": null}, {"quantity": "reverse barrier", "definition": "The energy of saddle 1 less that of intermediate 1. It's the largest such rise on the way back from the path's end. In HSE06-D3(BJ) and rev-vdW-DF2, another of the path's saddles or minima gives a larger value, which is the one given.", "eV": null}, {"quantity": "adsorption energy", "definition": "The energy of the path's start less that of the reactants apart. It's negative where the gas binds. Only places near the reacting sites were searched. In that state Si113–Cl114 is already 29% longer than in the gas, so the molecule is partly split, and a whole one may bind far less.", "eV": {"r²SCAN+rVV10": -4.0, "HSE06-D3(BJ)": -4.26, "rev-vdW-DF2": -3.75, "RPBE": -2.67}, "agreement": "The slab's 3 methods with dispersion agree on the sign, and span 0.51 eV, or 13% of r²SCAN+rVV10's value. RPBE, without dispersion, has the same sign as r²SCAN+rVV10.", "zero_point_term_to_add_eV": {"r²SCAN+rVV10": 0.04}}, {"quantity": "reaction energy"}], "notes": ["No rate is given, since the barrier or the vibrations that were calculated don't support one.", "HSE06-D3(BJ)'s values, and any that build on them, are less sure for saddle 2, where r²SCAN+rVV10's gap is under 0.3 eV, since exact exchange on so few k-points can open a false gap.", "HSE06-D3(BJ)'s exact exchange is on VASP's coarser grid (PRECFOCK = Fast). "], "states": {"about": "All of these are r²SCAN+rVV10's, unless a key names another method. An atom's number is its place in the cell, and a bonded neighbour is any atom within about 1.3 times the sum of the covalent radii, which at a saddle can be a mere contact. Energies count from the surface before the step, with any arriving gas far away. An imaginary wavenumber is from DFT's curvature along a direction that the optimiser's model gave, so its size is roughly a lower limit. Stiff vibrations are the harmonic ones above 1300 cm⁻¹, of the atoms around the reacting bonds alone. An atom's moment is that within its Voronoi cell. A slab's gap and edges are those of the whole thin slab at its k-points, surface states and underside included, so they aren't the material's own. Those points omit Γ, so they can overstate even the slab's gap, and serve only to compare states. Where a molecule has no bound empty level, its LUMO is a state of its box. The dipole is the whole cell's, and is positive where its positive end is on top. Bader's charges are from VASP's smooth valence density, in basins that critic2 found, and in tests lay up to 0.23 e from those of our DFT code (about 6% of Si's, and 10% of H's). ", "in_order": [{"state": "the surface before the step", "is": "a minimum", "bonded_neighbours_Å": {"Al2": "N6 1.76, N22 1.84, N23 1.84", "N14": "Al10 1.76, Al18 1.83, Al19 1.83"}, "bader_charges_e": {"Al2": 2.33, "N14": -2.32}, "gap_eV": {"r²SCAN+rVV10": 3.42, "HSE06-D3(BJ)": 4.17}, "band_edges_from_the_vacuum_eV": {"r²SCAN+rVV10": {"highest_filled": -5.84, "lowest_empty": -2.42}, "HSE06-D3(BJ)": {"highest_filled": -6.33, "lowest_empty": -2.16}}, "dipole_e_Å": 0.96}, {"state": "the arriving gas", "is": "a molecule of SiH₂Cl₂", "lengths_Å": {"Si113–Cl114": 2.04}, "stiff_vibrations_per_cm": [2264, 2277], "bonded_neighbours_Å": {"Si113": "H117 1.47, H116 1.47, Cl115 2.04, Cl114 2.04", "Cl114": "Si113 2.04"}, "bader_charges_e": {"Si113": 2.76, "Cl114": -0.76}, "homo_lumo_gap_eV": {"r²SCAN+rVV10": 7.41, "HSE06-D3(BJ)": 8.05}}, {"state": "the path's start", "is": "a minimum", "energy_eV": -4.0, "lengths_Å": {"Si113–Al2": 3.57, "Cl114–N14": 3.09, "Si113–Cl114": 2.63}, "stiff_vibrations_per_cm": [2289, 2322], "bonded_neighbours_Å": {"Al2": "N6 1.77, N22 1.88, N23 1.88, Cl115 2.28", "N14": "Si113 1.73, Al18 1.94, Al19 1.94, Al10 1.96", "Si113": "H116 1.46, H117 1.46, N14 1.73, Cl115 2.29, Cl114 2.63", "Cl114": "Al10 2.18, Si113 2.63"}, "bader_charges_e": {"Al2": 2.39, "N14": -2.38, "Si113": 2.73, "Cl114": -0.8, "sum over the atoms from the gas": -0.13}, "gap_eV": {"r²SCAN+rVV10": 3.12, "HSE06-D3(BJ)": 3.91}, "dipole_e_Å": 0.86, "other_bonds_since_the_reactants": "Al2–Cl115, Al10–Cl114 and N14–Si113 formed"}, {"state": "saddle 1", "is": "a saddle", "energy_eV": -0.28, "lengths_Å": {"Si113–Al2": 2.59, "Cl114–N14": 3.4, "Si113–Cl114": 4.21}, "angles_deg": {"Cl114–Si113–Al2": 120, "Si113–Cl114–N14": 40}, "imaginary_wavenumber_per_cm": 213, "stiff_vibrations_per_cm": [2137, 2266], "bonded_neighbours_Å": {"Al2": "N23 1.85, N22 1.86, N6 1.87, Si113 2.59", "N14": "Al18 1.86, Al19 1.87, Al10 1.88", "Si113": "H117 1.47, H116 1.50, Cl115 2.21, Al2 2.59", "Cl114": "Al10 2.14"}, "bader_charges_e": {"Al2": 2.31, "N14": -1.91, "Si113": 1.5, "Cl114": -0.82, "sum over the atoms from the gas": -1.3}, "moments_muB": {"cell": 0.0, "N6": 0.79, "N14": -0.55}, "gap_eV": {"r²SCAN+rVV10": 0.76, "HSE06-D3(BJ)": 1.62}, "dipole_e_Å": 0.75, "other_bonds_since_the_reactants": "Al3–Cl115 and Al10–Cl114 formed"}, {"state": "intermediate 1", "is": "a minimum", "energy_eV": -0.53, "lengths_Å": {"Si113–Al2": 2.49, "Cl114–N14": 3.34, "Si113–Cl114": 4.97}, "stiff_vibrations_per_cm": [2199, 2219], "bonded_neighbours_Å": {"Al2": "N6 1.86, N23 1.87, N22 1.88, Si113 2.49", "N14": "Al18 1.86, Al19 1.87, Al10 1.87", "Si113": "H116 1.48, H117 1.49, Cl115 2.20, Al2 2.49", "Cl114": "Al10 2.14"}, "bader_charges_e": {"Al2": 2.32, "N14": -1.73, "Si113": 1.35, "Cl114": -0.81, "sum over the atoms from the gas": -1.5}, "moments_muB": {"cell": 0.0, "N14": -0.81, "N6": 0.79}, "gap_eV": {"r²SCAN+rVV10": 0.76, "HSE06-D3(BJ)": 1.73}, "dipole_e_Å": 0.74, "other_bonds_since_the_reactants": "Al3–Cl115 and Al10–Cl114 formed"}, {"state": "saddle 2", "is": "a saddle", "energy_eV": 0.86, "lengths_Å": {"Si113–Al2": 2.51, "Cl114–N14": 2.25, "Si113–Cl114": 3.84}, "angles_deg": {"Cl114–Si113–Al2": 89, "Si113–Cl114–N14": 76}, "imaginary_wavenumber_per_cm": 320, "stiff_vibrations_per_cm": [2193, 2204], "bonded_neighbours_Å": {"Al2": "N6 1.82, N23 1.90, N22 1.91, Si113 2.51", "N14": "Al10 1.87, Al18 1.88, Al19 1.89", "Si113": "H117 1.49, H116 1.49, Cl115 2.21, Al2 2.51", "Cl114": "Al10 2.21"}, "bader_charges_e": {"Al2": 2.32, "N14": -1.63, "Si113": 1.35, "Cl114": -0.53, "sum over the atoms from the gas": -1.22}, "moments_muB": {"cell": 0.0, "N14": -0.38, "N6": 0.28, "Cl114": -0.11}, "gap_eV": {"r²SCAN+rVV10": 0.08, "HSE06-D3(BJ)": 0.18}, "dipole_e_Å": 0.86, "other_bonds_since_the_reactants": "Al3–Cl115 and Al10–Cl114 formed"}, {"state": "the path's end", "is": "a minimum", "energy_eV": 0.64, "lengths_Å": {"Si113–Al2": 2.5, "Cl114–N14": 1.82, "Si113–Cl114": 3.67}, "stiff_vibrations_per_cm": [2173, 2196], "bonded_neighbours_Å": {"Al2": "N6 1.84, N23 1.91, N22 1.93, Si113 2.50", "N14": "Cl114 1.82, Al10 1.92, Al18 1.93, Al19 1.94", "Si113": "H116 1.49, H117 1.49, Cl115 2.22, Al2 2.50", "Cl114": "N14 1.82, Al10 2.33"}, "bader_charges_e": {"Al2": 2.32, "N14": -1.51, "Si113": 1.31, "Cl114": -0.2, "sum over the atoms from the gas": -0.96}, "gap_eV": {"r²SCAN+rVV10": 2.04, "HSE06-D3(BJ)": 3.1}, "dipole_e_Å": 0.96, "other_bonds_since_the_reactants": "Al3–Cl115 and Al10–Cl114 formed"}]}, "structures": {"about": "Positions in Å of the reacting groups and the atoms that hold them, with the vacuum along +z. The slab is periodic in its plane, so two bonded atoms may be printed a cell apart. The minima and saddles are r²SCAN+rVV10's.", "the path's start": "Al2 4.65 2.62 13.66; Al3 7.74 2.59 13.52; N6 4.65 4.39 13.64; Al10 4.66 -2.62 13.73; N14 4.66 -0.66 13.86; Al18 3.07 -0.04 12.92; Al19 6.24 -0.04 12.92; N22 3.13 1.84 12.88; N23 6.18 1.84 12.88; Si113 4.66 -0.40 15.57; Cl114 4.68 -3.01 15.87; Cl115 4.65 1.88 15.81; H116 3.39 -0.53 16.29; H117 5.93 -0.51 16.28", "saddle 1": "Al2 4.68 2.34 13.66; Al3 7.73 2.56 13.68; N6 4.66 4.21 13.56; Al10 4.66 -2.46 13.80; N14 4.67 -0.59 13.62; Al18 3.04 -0.04 12.90; Al19 6.28 -0.04 12.85; N22 3.09 1.84 12.85; N23 6.25 1.85 12.81; Si113 5.25 0.97 15.79; Cl114 4.64 -3.20 15.81; Cl115 7.24 1.91 15.94; H116 4.54 1.61 16.94; H117 5.58 -0.40 16.21", "saddle 2": "Al2 4.68 2.57 13.75; Al3 7.74 2.57 13.71; N6 4.66 4.39 13.64; Al10 4.66 -2.61 13.57; N14 4.66 -0.74 13.48; Al18 3.02 -0.01 12.92; Al19 6.31 0.00 12.90; N22 3.12 1.86 12.91; N23 6.21 1.87 12.87; Si113 5.28 2.12 16.15; Cl114 4.65 -1.62 15.54; Cl115 7.47 1.90 15.96; H116 5.22 3.27 17.09; H117 5.02 0.92 16.99", "the path's end": "Al2 4.68 2.65 13.78; Al3 7.74 2.57 13.71; N6 4.66 4.48 13.66; Al10 4.66 -2.71 13.53; N14 4.66 -0.79 13.59; Al18 3.04 -0.01 12.91; Al19 6.29 0.00 12.90; N22 3.14 1.87 12.92; N23 6.19 1.87 12.89; Si113 5.29 2.26 16.18; Cl114 4.66 -1.26 15.35; Cl115 7.47 1.88 15.96; H116 5.33 3.48 17.03; H117 4.98 1.15 17.12"}, "notes_on_the_results": {"doubts": ["The single point of saddle 2, whose energy is the one used, lies 0.10 eV below the run that made its structure, so the two are probably in different electronic states."]}, "run_times": ["relaxations with the learned potential PET-MAD and D3(BJ) (112 atoms): 27 s on 8 vCPUs (Intel Xeon).", "search for the step's paths with the learned potential PET-MAD and D3(BJ) (117 atoms): 1,318 s on 16 vCPUs (AMD EPYC).", "r²SCAN+rVV10 relaxation in VASP, with the learned potential PET-MAD choosing the steps, 2 runs (112 to 117 atoms): 475 to 574 s each on 32 vCPUs (AMD EPYC, Intel Xeon).", "r²SCAN+rVV10 single point in VASP, after a rough start in RPBE, 15 runs (112 to 117 atoms): 279 to 6,739 s each on 32 vCPUs (AMD EPYC, Intel Xeon).", "r²SCAN+rVV10 relaxation of a molecule in VASP, with the learned potential PET-MAD choosing the steps (5 atoms): 102 s on 8 vCPUs (AMD EPYC).", "r²SCAN+rVV10 single point of a molecule in VASP, after a rough start in RPBE (5 atoms): 133 s on 8 vCPUs (AMD EPYC).", "r²SCAN+rVV10 search for saddles and their ends in VASP, with the learned potential PET-MAD choosing the steps, 2 runs (117 atoms): 36,162 to 59,210 s each on 32 vCPUs (AMD EPYC).", "rev-vdW-DF2 single point of a molecule in VASP, after a rough start in RPBE (5 atoms): 50 s on 8 vCPUs (AMD EPYC).", "RPBE single point of a molecule in VASP, after a rough start in RPBE (5 atoms): 18 s on 8 vCPUs (Intel Xeon).", "HSE06-D3(BJ) single point of a molecule in VASP, after a rough start in RPBE (5 atoms): 42 s on 8 vCPUs (AMD EPYC).", "rev-vdW-DF2 single point in VASP, after a rough start in RPBE, 3 runs (112 to 117 atoms): 281 to 433 s each on 16 vCPUs (AMD EPYC, Intel Xeon).", "RPBE single point in VASP, after a rough start in RPBE, 3 runs (112 to 117 atoms): 225 to 366 s each on 16 vCPUs (AMD EPYC, Intel Xeon).", "HSE06-D3(BJ) single point in VASP, after a rough start in RPBE, 6 runs (112 to 117 atoms): 1,467 to 24,903 s each on 32 vCPUs (AMD EPYC, Intel Xeon).", "rev-vdW-DF2 single point in VASP, after a rough start in RPBE, 3 runs (117 atoms): 531 to 2,478 s each on 32 vCPUs (AMD EPYC, Intel Xeon).", "RPBE single point in VASP, after a rough start in RPBE, 3 runs (117 atoms): 274 to 599 s each on 32 vCPUs (AMD EPYC, Intel Xeon).", "r²SCAN+rVV10 force constants by finite differences in VASP, 6 runs (112 to 117 atoms): 4,051 to 29,164 s each on 32 vCPUs (AMD EPYC, Intel Xeon).", "r²SCAN+rVV10 force constants by finite differences in VASP (5 atoms): 931 s on 8 vCPUs (AMD EPYC).", "search for the lowest product with the learned potential PET-MAD and D3(BJ) (117 atoms): 500 s on 16 vCPUs (AMD EPYC 9755)."]}